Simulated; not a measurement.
{"formula": "CaZn2TeO6", "space_group": "R3", "property": "band gap under pressure", "method": {"name": "r²SCAN, from cells of slightly less and more volume with the shape and atoms relaxed, at 0 K", "program": "dft", "known_error": "In our tests of r²SCAN on nine mostly stiff crystals without moments, the gap's dE/d ln V was on average 1.0 eV from the measured one and its dE/dP 7 meV per GPa, though a soft crystal's error per GPa can be many times that."}, "notes": ["The slopes leave out spin–orbit coupling, which can change them.", "The remaining notes are on the crystal's structure and ground state.", "The gap in r²SCAN is typically 20 to 30% too narrow, by our tests."], "values": {"gap_slope_with_pressure_meV_per_GPa": 31.9, "gap_slope_with_log_volume_eV": -4.3, "least_direct_gap_slope_with_log_volume_eV": -4.38, "hydrostatic_bulk_modulus_GPa": 135}, "structure": {"cell": {"a": 5.33, "c": 14.398}, "sites": [["Ca", "3a", 0, 0, 0], ["Zn", "3a", 0, 0, 0.217], ["Zn", "3a", 0, 0, 0.7251], ["Te", "3a", 0, 0, 0.5113], ["O", "9b", 0.0284, 0.3514, 0.1081], ["O", "9b", 0.0636, 0.6894, 0.2626]], "relaxed_in": "r²SCAN", "starting_structure": "a calculated one from the Alexandria database"}, "ground_state": {"method": "r²SCAN", "program": "dft", "energy_above_hull_meV_per_atom": 67, "band_gap_eV": 2.74, "band_gap_with_spin_orbit_eV": 2.73, "magnetic_order": "none"}, "notes_on_the_results": {"notes": ["With 2% less and more volume (steps of 0.02 in ln V), and the shape and atoms relaxed, the pressure changes by +2.90 and −2.48 GPa, which is a bulk modulus of 135 GPa. Each 1% of volume changes a by 0.27% and c by 0.46%.", "The r²SCAN gap changes by +88 meV when squeezed and by −84 meV when stretched, so dE/d ln V is −4.30 eV and dE/dP is 31.9 meV per GPa.", "The least direct gap changes by +89 meV when squeezed and by −86 meV when stretched, so its dE/d ln V is −4.38 eV and its dE/dP is 32.5 meV per GPa."]}, "run_times": {"this_property": ["r²SCAN relaxation in a fixed cell, 5 runs (10 atoms, 7×7×7 k-mesh): from 13 s (5 steps) to 19 s (6 steps) on 16 vCPUs (AMD EPYC), summing to 76 s.", "r²SCAN single point with band energies, 3 runs (10 atoms, 98 k-points, bands at 52 k-points): 12 to 14 s each on 4 vCPUs (AMD EPYC), summing to 39 s.", "Together these used 23 vCPU-minutes."]}}